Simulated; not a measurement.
{"formula": "TlPbMnCl5", "space_group": "C2/c", "property": "altermagnetism and spin splitting", "method": {"name": "r²SCAN+U+rVV10 (U = 1.7 eV on Mn)", "program": "dft", "known_error": "Its classing of a given order agreed with a second analysis for all 137 antiferromagnets in our tests, so it is as sure as the calculated order and structure."}, "notes": ["These values belong to the calculated collinear order, which may well not be the real one, and another order would have others.", "The values leave out spin–orbit coupling.", "The remaining notes are on the crystal's structure and ground state.", "In our tests on five chlorides and bromides, the gap in r²SCAN with a U was up to 1.5 eV too narrow.", "With spin–orbit coupling a gap in r²SCAN+U+rVV10 is usually too narrow, so it needn't be nearer the real one than the gap without.", "r²SCAN+U+rVV10 can choose the wrong magnetic order, or give one to a crystal that really has none."], "values": {"is_altermagnet": false, "largest_spin_moment_within_a_sphere_μB": 4.34}, "structure": {"cell": {"a": 8.904, "b": 12.398, "c": 9.683, "beta": 112.3}, "sites": [["Tl", "4e", 0, 0.355, 0.25], ["Pb", "4a", 0, 0, 0], ["Mn", "4e", 0, 0.6815, 0.25], ["Cl", "4e", 0, 0.111, 0.25], ["Cl", "8f", 0.1311, 0.2085, 0.63], ["Cl", "8f", 0.1707, 0.4271, 0.9521]], "relaxed_in": "r²SCAN+U+rVV10 (U = 1.7 eV on Mn)", "starting_structure": "a calculated one from the Alexandria database"}, "ground_state": {"method": "r²SCAN+U+rVV10", "program": "dft", "energy_above_hull_meV_per_atom": 96, "magnetic_order": "antiferromagnetic"}, "notes_on_the_results": {"notes": ["In the calculated order, spins are opposed in all of the Mn–Mn pairs at 5.46 Å and in all at 6.61 Å. The real crystal's pattern can be another.", "It isn't an altermagnet, since an inversion takes one spin's atoms to the other's, which makes the two spins' bands the same at every k-point. None of the orders that were searched is one."]}}